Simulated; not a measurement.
{"formula": "Sc2MnSn2", "space_group": "C2/m", "property": "electric field gradients and quadrupole couplings", "method": {"name": "r²SCAN", "program": "dft", "known_error": "In our tests on 74 crystals, none a known magnet or with a U, 83 quadrupole couplings lay typically 10% from the measured ones, but small ones can be far off, and in four salts with nearly degenerate d orbitals Fe's Mössbauer splittings were mostly 1.6 to 3 times too large."}, "notes": ["The gradients are for atoms at rest. Vzz is the tensor's principal value of largest size. A coupling is the size of eQVzz/h, for the isotope's tabulated quadrupole moment Q (Stone, IAEA, INDC(NDS)-0833, 2021). A site's number counts its element's sites in the structure's order.", "Spin–orbit coupling is left out, which can move the gradients at and beside Sn. In our tests it moved some heavy elements' by next to nothing, and Bi's in Bi₂Se₃ by over half.", "The gradients are those of the magnetic state, whose order, uneven filling of the orbitals or slight distortion can give a site a gradient or an asymmetry that the structure's symmetry forbids. Where it makes a site's atoms differ, the largest is given. An NQR line leaves out the hyperfine field of that order, which would split it.", "The remaining notes are on the crystal's structure and ground state.", "r²SCAN can give a metal moments that are too large, or that the real one lacks, and can choose the wrong order."], "caution": "Some of these results are doubtful; see the notes after them.", "structure": {"cell": {"a": 10.898, "b": 4.382, "c": 10.277, "beta": 116.11}, "sites": [["Sc", "4i", 0.0016, 0, 0.1707], ["Sc", "4i", 0.1766, 0, 0.6085], ["Mn", "4i", 0.2896, 0, 0.1571], ["Sn", "4i", 0.3532, 0, 0.9259], ["Sn", "4i", 0.4581, 0, 0.6152]], "relaxed_in": "r²SCAN", "starting_structure": "a guess, made by putting other elements into a known structure and scaling its cell"}, "values": {"sites": {"Sc1": {"Vzz_1e21_V_per_m2": -1.26, "asymmetry": 0.73, "Vzz_axis": "at 66° to its shortest bond (to Sn)", "isotope": "45Sc", "quadrupole_coupling_size_MHz": 6.68, "highest_NQR_line_MHz": 1.35}, "Sc2": {"Vzz_1e21_V_per_m2": -1.49, "asymmetry": 0.05, "Vzz_axis": "towards a neighbouring Sn", "isotope": "45Sc", "quadrupole_coupling_size_MHz": 7.94, "highest_NQR_line_MHz": 1.7}, "Mn": {"Vzz_1e21_V_per_m2": 2.47, "asymmetry": 0.72, "isotope": "55Mn", "quadrupole_coupling_size_MHz": 19.7, "highest_NQR_line_MHz": 5.46}, "Sn1": {"Vzz_1e21_V_per_m2": 13.4, "asymmetry": 0.53}, "Sn2": {"Vzz_1e21_V_per_m2": 15.8, "asymmetry": 0.04}}}, "ground_state": {"method": "r²SCAN", "program": "dft", "energy_above_hull_meV_per_atom": 60, "magnetic_order": "antiferromagnetic"}, "notes_on_the_results": {"notes": ["At Mn, Sn1 and Sn2, a coarser mesh of k-points may change the gradient by up to a quarter, or by 0.04 × 10²¹ V/m² where it is small."]}, "run_times": {"this_property": ["r²SCAN single point with electric field gradients, 2 runs (10 atoms, spin-polarised): 2.4 min (960 k-points) and 4.8 min (1,920 k-points) on 16 vCPUs (AMD EPYC)."]}}